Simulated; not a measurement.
{"formula": "NaSmCl4", "space_group": "P-1", "property": "electric field gradients and quadrupole couplings", "method": {"name": "r²SCAN+rVV10", "program": "our DFT code", "known_error": "In our tests on 74 crystals, 83 quadrupole couplings of various elements lay typically 10% from the measured ones, and within 25% four times in five, though small ones can be far off."}, "notes": ["The gradients are for atoms at rest. Vzz is the tensor's principal value of largest size. A coupling is the size of eQVzz/h, for the isotope's tabulated quadrupole moment Q (Stone, IAEA, INDC(NDS)-0833, 2021). A site's number counts its element's sites in the structure's order.", "Any hyperfine field from the 4f moments of Sm is left out.", "The remaining notes are on the crystal's structure and ground state.", "Sm is calculated as trivalent, with its 4f electrons held in the core, so their moment and levels are left out. Its PAW file is pslibrary's, regenerated with an added f projector that was set by agreement with VASP.", "Sm's empty 4f level may really lie below the conduction band, and narrow the gap.", "The gap in r²SCAN+rVV10 is usually too narrow, unless a real 4f level lies inside it."], "caution": "Some of these results are doubtful; see the notes after them.", "structure": {"cell": {"a": 6.55, "b": 6.718, "c": 6.965, "alpha": 89.89, "beta": 88.66, "gamma": 80.46}, "sites": [["Na", "2i", 0.2237, 0.1902, 0.0432], ["Sm", "2i", 0.2115, 0.7027, 0.4427], ["Cl", "2i", 0.06, 0.4963, 0.7521], ["Cl", "2i", 0.0841, 0.9949, 0.7202], ["Cl", "2i", 0.4001, 0.7847, 0.1213], ["Cl", "2i", 0.4189, 0.3022, 0.3838]], "relaxed_in": "r²SCAN+rVV10", "starting_structure": "a guess, made by putting other elements into another crystal's structure, and relaxing or resizing it with learned potentials"}, "values": {"sites": {"Na": {"Vzz_1e21_V_per_m2": -0.23, "asymmetry": 0.66, "isotope": "23Na", "quadrupole_coupling_size_MHz": 0.579, "highest_NQR_line_MHz": 0.309}, "Sm": {"Vzz_1e21_V_per_m2": null}, "Cl1": {"Vzz_1e21_V_per_m2": -4.92, "asymmetry": 0.1, "Vzz_axis": "at 86° to its shortest bond (to Sm)", "isotope": "35Cl", "quadrupole_coupling_size_MHz": 9.72, "highest_NQR_line_MHz": 4.87}, "Cl2": {"Vzz_1e21_V_per_m2": -3.38, "asymmetry": 0.95, "Vzz_axis": "at 86° to its shortest bond (to Sm)", "isotope": "35Cl", "quadrupole_coupling_size_MHz": 6.68, "highest_NQR_line_MHz": 3.81}, "Cl3": {"Vzz_1e21_V_per_m2": 3.89, "asymmetry": 0.35, "Vzz_axis": "towards a neighbouring Sm", "isotope": "35Cl", "quadrupole_coupling_size_MHz": 7.68, "highest_NQR_line_MHz": 3.92}, "Cl4": {"Vzz_1e21_V_per_m2": -5.08, "asymmetry": 0.35, "Vzz_axis": "at 89° to its shortest bond (to Sm)", "isotope": "35Cl", "quadrupole_coupling_size_MHz": 10.0, "highest_NQR_line_MHz": 5.12}}}, "ground_state": {"method": "r²SCAN+rVV10", "program": "our DFT code", "energy_above_hull_meV_per_atom": 24, "magnetic_order_without_4f_moments": "none"}, "notes_on_the_results": {"notes": ["In 10²¹ V/m², Vzz comes out as −6.58 (asymmetry 0.73) at Sm. That isn't given as a value, since the 4f electrons are frozen as a round shell, which leaves out their own gradient.", "By Löwdin's projections, Cl1's p orbital along the axis of Vzz holds 1.90 electrons, and the two across it 1.81 each on average; Cl3's p orbital along the axis of Vzz holds 1.80 electrons, and the two across it 1.89 each on average; Cl4's p orbital along the axis of Vzz holds 1.90 electrons, and the two across it 1.80 each on average. These counts move charge from anions to cations, so they compare only between sites with like neighbours, and to about 0.03 electron. In our tests an imbalance of under 0.2 electron followed the gradient poorly.", "Where the asymmetry is near 1, Vzz's sign and axis say little.", "The remaining notes are on the crystal's structure and ground state.", "Learned potentials relaxed some other structures of this formula and put them higher, and DFT didn't calculate them, so one may still be lower."]}, "run_times": {"this_property": ["Our DFT code, r²SCAN+rVV10 single point with electric field gradients (12 atoms, 144 k-points): 6 s on 16 vCPUs (AMD EPYC).", "Our DFT code, r²SCAN+rVV10 single point (12 atoms, 144 k-points): 27 s on 16 vCPUs (Intel Xeon).", "Together these used 8.8 vCPU-minutes."]}}